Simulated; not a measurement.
{"formula": "Cu2MgSiSe2S2", "space_group": "C2", "property": "phonon spectrum", "method": {"name": "harmonic phonons by finite displacements in r²SCAN", "program": "The DFT code for the forces and phonopy 4.13 for the dynamical matrices, with our own scripts for the force constants, their interpolation and the sums", "known_error": "In our tests of r²SCAN on insulators without moments, the highest optical frequency at Γ, without any longitudinal shift, was typically 1.3% from the measured one (91 crystals) and the entropy at 298 K 1.2% (62), with nine in ten within about 6 and 4%, but one soft polar mode was 30% too low. Those tests had phonopy's usual interpolation, and not this one, which hasn't been tested against measurement. It's least sure for the softest sound waves, which it can make too stiff or too soft, and so for the displacements, above all in layers, chains or molecules."}, "notes": ["The force constants are from frozen waves at 6 distinct wavevectors, on a superlattice that is at least 11 Å across.", "The LO–TO splitting is from Born charges and ε∞ found by perturbation theory with r²SCAN.", "The optical frequencies at Γ are without the shift of the longitudinal modes.", "The sums over the modes are given whether or not the crystal survives to each temperature, and leave out anharmonicity and thermal expansion.", "An instability between the calculated wavevectors could be missed, as could a weak one to a uniform strain.", "The Debye temperature is that of a Debye spectrum with the same mean frequency, and can lie far from the usual one, which rests on the sound waves.", "Wavevectors q are in the reciprocal axes of the conventional cell.", "The remaining notes are on the crystal's structure and ground state.", "r²SCAN puts Cu's and Ag's filled d levels too high, so such a compound's gap is typically 0.6 to 1.1 eV too narrow, and can close."], "structure": {"cell": {"a": 11.84, "b": 5.529, "c": 5.541, "beta": 117.09}, "sites": [["Cu", "4c", 0.2504, 0, 0.2787], ["Mg", "2a", 0, 0.5118, 0], ["Si", "2b", 0, 0.9853, 0.5], ["Se", "4c", 0.1303, 0.2221, 0.8578], ["S", "4c", 0.1239, 0.7693, 0.3985]], "relaxed_in": "r²SCAN", "starting_structure": "a calculated one from the Open Quantum Materials Database"}, "values": {"has_imaginary_modes": false, "highest_frequency_cm-1": 513, "optical_frequencies_at_gamma_cm-1": [73, 75, 79, 108, 108, 136, 151, 177, 181, 193, 220, 235, 271, 275, 287, 305, 314, 340, 410, 449, 484], "highest_longitudinal_frequency_at_gamma_cm-1": 513, "frequencies_at_zone_boundary_cm-1": {"q = (1/2, 1/2, 1/2)": [52, 62, 67, 69, 77, 86, 96, 102, 151, 153, 176, 182, 195, 209, 240, 275, 279, 283, 304, 318, 342, 420, 463, 496], "q = (0, 0, 1/2)": [56, 65, 72, 76, 86, 101, 104, 134, 148, 156, 174, 184, 186, 196, 230, 260, 278, 281, 306, 322, 347, 429, 458, 484], "q = (1/2, 1/2, 0)": [56, 66, 69, 73, 90, 97, 104, 141, 148, 157, 159, 183, 191, 210, 219, 266, 276, 283, 304, 332, 337, 414, 465, 491], "q = (1, 0, 1/2)": [57, 60, 64, 76, 94, 99, 103, 134, 146, 164, 175, 179, 189, 195, 227, 266, 285, 286, 296, 326, 340, 410, 461, 499], "q = (1, 0, 0)": [60, 61, 67, 77, 77, 98, 98, 117, 123, 147, 172, 179, 192, 219, 242, 273, 278, 279, 296, 323, 339, 427, 457, 510]}, "dispersion_cm-1": {"(ζ, 0, 0)": {"ζ = 0": [0, 0, 0, 73, 75, 79, 108, 108, 136, 156, 177, 181, 193, 220, 235, 272, 276, 287, 305, 314, 343, 420, 449, 507], "ζ = 1/4*": [23, 23, 37, 73, 75, 78, 107, 107, 135, 155, 176, 181, 193, 220, 236, 272, 275, 286, 303, 315, 343, 421, 450, 507], "ζ = 1/2*": [42, 43, 67, 72, 76, 80, 104, 105, 132, 152, 175, 181, 192, 220, 239, 273, 275, 285, 300, 318, 341, 423, 453, 508], "ζ = 3/4*": [56, 56, 68, 75, 76, 96, 100, 106, 127, 149, 173, 179, 192, 219, 241, 273, 276, 281, 297, 322, 340, 426, 456, 509], "ζ = 1": [60, 61, 67, 77, 77, 98, 98, 117, 123, 147, 172, 179, 192, 219, 242, 273, 278, 279, 296, 323, 339, 427, 457, 510]}, "(0, ζ, 0)": {"ζ = 0": [0, 0, 0, 73, 75, 80, 108, 108, 136, 151, 178, 181, 196, 220, 240, 271, 275, 287, 308, 329, 340, 410, 470, 484], "ζ = 1/4*": [40, 43, 64, 71, 80, 90, 105, 108, 141, 155, 172, 182, 194, 217, 230, 269, 275, 285, 308, 332, 339, 410, 470, 484], "ζ = 1/2*": [57, 64, 70, 73, 91, 99, 100, 141, 148, 157, 159, 184, 190, 211, 218, 266, 278, 281, 304, 333, 337, 413, 468, 489], "ζ = 3/4*": [58, 65, 69, 77, 86, 97, 99, 128, 137, 150, 170, 181, 192, 215, 231, 271, 278, 278, 298, 328, 338, 422, 461, 500], "ζ = 1": [60, 61, 67, 77, 77, 98, 98, 117, 123, 147, 172, 179, 192, 219, 242, 273, 278, 279, 296, 323, 339, 427, 457, 510]}, "(0, 0, ζ)": {"ζ = 0": [0, 0, 0, 73, 75, 79, 108, 108, 136, 153, 177, 184, 193, 220, 235, 274, 280, 287, 305, 314, 347, 437, 449, 484], "ζ = 1/8*": [21, 27, 41, 73, 78, 79, 106, 108, 137, 153, 176, 183, 193, 217, 235, 274, 278, 287, 304, 318, 346, 436, 450, 484], "ζ = 1/4*": [40, 48, 69, 74, 77, 95, 105, 109, 140, 154, 173, 182, 194, 209, 234, 269, 277, 285, 304, 323, 345, 433, 453, 484], "ζ = 3/8*": [52, 61, 72, 75, 83, 100, 105, 125, 145, 156, 170, 182, 192, 200, 231, 263, 278, 283, 305, 324, 346, 431, 456, 484], "ζ = 1/2": [56, 65, 72, 76, 86, 101, 104, 134, 148, 156, 174, 184, 186, 196, 230, 260, 278, 281, 306, 322, 347, 429, 458, 484]}}, "density_of_states": {"bin_width_cm-1": 40, "percent_of_modes": [1, 17, 15, 9, 13, 8, 8, 10, 8, 0, 4, 4, 4]}, "mean_frequency_cm-1": 213, "mean_frequency_by_element_cm-1": {"Cu": 115, "Mg": 239, "Si": 367, "Se": 159, "S": 274}, "debye_temperature_of_the_mean_frequency_K": 408, "widest_gap_cm-1": 63, "branch_groups": [{"branches": 15, "range_cm-1": [0, 243], "kinetic_energy_percent": {"Cu": 38, "Se": 35, "S": 13}}, {"branches": 6, "range_cm-1": [260, 347], "kinetic_energy_percent": {"S": 53, "Mg": 28}}, {"branches": 1, "range_cm-1": [410, 437], "kinetic_energy_percent": {"Si": 81, "Se": 13}}, {"branches": 1, "range_cm-1": [449, 470], "kinetic_energy_percent": {"Si": 60, "S": 37}}, {"branches": 1, "range_cm-1": [484, 513], "kinetic_energy_percent": {"Si": 61, "S": 38}}], "zero_point_energy_meV_per_atom": 39.6, "vibrational_free_energy_meV_per_atom": {"50 K": 39, "100 K": 35, "200 K": 18, "298 K": -9, "600 K": -133, "1000 K": -357}, "vibrational_entropy_J_per_K_mol_atoms": {"50 K": 3.6, "100 K": 10.5, "200 K": 22.2, "298 K": 30.7, "600 K": 47.1, "1000 K": 59.6}, "isochoric_heat_capacity_J_per_K_mol_atoms": {"50 K": 6.7, "100 K": 13.4, "200 K": 20.0, "298 K": 22.4, "600 K": 24.2, "1000 K": 24.7}, "isochoric_specific_heat_at_298_K_J_per_g_K": 0.446, "mean_on_site_force_constant_N_per_m": {"Cu": 63, "Mg": 94, "Si": 254, "Se": 149, "S": 165}, "rms_displacement_along_one_axis_at_298_K_Å": {"Cu": 0.128, "Mg": 0.118, "Si": 0.087, "Se": 0.097, "S": 0.096}, "rms_displacement_along_one_axis_at_0_K_Å": {"Cu": 0.054, "Mg": 0.062, "Si": 0.048, "Se": 0.043, "S": 0.051}, "rms_displacement_by_axis_at_298_K_Å": {"Cu": {"a": 0.126, "b": 0.127, "c": 0.127}, "Mg": {"a": 0.13, "b": 0.11, "c": 0.11}, "Si": {"a": 0.086, "b": 0.088, "c": 0.088}, "Se": {"a": 0.102, "b": 0.098, "c": 0.096}, "S": {"a": 0.091, "b": 0.096, "c": 0.097}}}, "ground_state": {"method": "r²SCAN", "program": "dft", "energy_above_hull_meV_per_atom": 22, "magnetic_order": "none"}, "notes_on_the_results": {"notes": ["For the interpolation, each force constant, apart from the dipoles' part, which is summed by Ewald's method, is shared among its pair's periodic images, with weights that fall as the seventh power of their distance, and the shares are then adjusted to meet Born and Huang's conditions of rotational invariance and zero stress. That leaves the modes at the superlattice's own wavevectors as they were calculated.", "The zone's boundary is listed only where a wave doubles the cell. The softest mode there has 64% of its kinetic energy on Cu and 28% on Se. Cu moves furthest.", "The dispersion's lines are in the reciprocal axes of the conventional cell, and run from Γ up to the wave that doubles the primitive cell. A point with * is interpolated, which is least sure for the lowest branches, and can make a real mode imaginary, or an imaginary one real. At ζ = 0 the longitudinal modes have their shift for that direction."]}, "run_times": {"this_property": ["r²SCAN single point, 27 runs (8 atoms, 128 k-points): 15 to 30 s each on 4 vCPUs (AMD EPYC), summing to 10 min.", "r²SCAN single point, 87 runs (16 atoms, 64 k-points): 12 to 22 s each on 16 vCPUs (AMD EPYC), summing to 23 min.", "r²SCAN DFPT permittivity and Born charges with their ground state (8 atoms, 96 k-points, further k-points of its own for the field's response): 36 s on 16 vCPUs (AMD EPYC).", "phonopy, phonon spectrum and thermal properties from given force constants (8 atoms): 3 s on 4 vCPUs (Intel Xeon).", "phonopy, phonon spectrum and thermal properties from given force constants (8 atoms): 14 s on 1 vCPU (Intel Xeon).", "phonopy, phonon density of states from given force constants (8 atoms): 6 s on 1 vCPU (Intel Xeon).", "phonopy, phonon dispersion from given force constants (8 atoms): 1 s on 1 vCPU (Intel Xeon).", "Together these used 7.0 vCPU-hours."]}}